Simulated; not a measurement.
{"formula": "MgZn4O5", "space_group": "P3m1", "property": "point defect", "of": {"defect": "Li on Zn's site", "site": ["Zn", "1a", 0, 0, 0.3981]}, "method": {"name": "HSE06 supercell at one k-point, with the atoms held where r²SCAN left them after a search in PBEsol, and corrected for its size", "program": "VASP 6.6.1, with our DFT code for the band gap and the permittivities, and pydefect 0.10.1 for the correction"}, "notes": ["The remaining notes are on the crystal's structure and ground state.", "The gap of an oxide of Zn, Cd, In or tetravalent Sn in r²SCAN is often half the real one."], "caution": "Some of these results are doubtful; see the notes after them.", "values": {"stable_charges": null, "transition_levels": null}, "structure": {"cell": {"a": 3.245, "c": 25.895}, "sites": [["Mg", "1a", 0, 0, 0], ["Mg", "1a", 0, 0, 0.1993], ["Zn", "1a", 0, 0, 0.3981], ["Zn", "1a", 0, 0, 0.5985], ["Zn", "1a", 0, 0, 0.799], ["Zn", "1b", "1/3", "2/3", 0.0984], ["Zn", "1b", "1/3", "2/3", 0.2978], ["Zn", "1b", "1/3", "2/3", 0.4983], ["Zn", "1b", "1/3", "2/3", 0.6988], ["Zn", "1b", "1/3", "2/3", 0.8992], ["O", "1a", 0, 0, 0.1229], ["O", "1a", 0, 0, 0.3215], ["O", "1a", 0, 0, 0.522], ["O", "1a", 0, 0, 0.7224], ["O", "1a", 0, 0, 0.9235], ["O", "1b", "1/3", "2/3", 0.0221], ["O", "1b", "1/3", "2/3", 0.2214], ["O", "1b", "1/3", "2/3", 0.4218], ["O", "1b", "1/3", "2/3", 0.6222], ["O", "1b", "1/3", "2/3", 0.8227]], "relaxed_in": "r²SCAN", "starting_structure": "a calculated one from the Materials Project"}, "ground_state": {"method": "r²SCAN", "program": "our DFT code", "energy_above_hull_meV_per_atom": 22, "magnetic_order": "none"}, "notes_on_the_results": {"notes": ["Charges from +1 to −1 were calculated, in a supercell of 180 atoms whose images lie 9.7 Å apart. There, at one mean-value k-point, away from Γ, VASP relaxed ten defect structures with PBEsol, and then, with r²SCAN, the best at each charge that the defect held. A relaxation stops, often at its first step in the second functional, once it is predicted to gain under 4 meV more in the first or 8 meV in the second, and that gain is counted. One that runs out of steps may have up to 50 meV left. The size correction (after Kumagai and Oba) uses a static permittivity of 8.1 to 8.7 by axis. Of three sites it is on the one that is lowest at a charge of −1, by 0.04 and 0.18 eV in PBEsol. Its other charges were started only there, and on another site its levels may differ. Of the eight sites that Zn has, only three were calculated.", "VASP then ran HSE06 on three of the defect's structures and on the perfect cell, with the atoms held. Those are the states that were stable in r²SCAN or might become so, and the hybrid hasn't tested any other charge. The valence-band top is the perfect cell's highest level, moved by r²SCAN's step from its k-point to the true top, and the gap of 2.7 eV is HSE06's by our DFT code.", "Its levels in HSE06 aren't settled, since not every run finished soundly.", "Counting from the valence-band top, the study from r²SCAN's energies, in the same gap, has (0/−1) not settled.", "These further numbers aren't settled. By HSE06's own states, at 0 and −1, (0/−1) lies 0.27 eV above the valence-band top. The energy of a hole in a wide orbital depends on the cell. At its one k-point, the perfect crystal's highest filled level lies 0.07 eV below the valence-band top, and the hole gains up to 0.06 eV by exchange with itself."], "on_the_method": {"known_error": "Only two deep acceptors' levels were checked, which were 0.06 and 0.13 eV deeper than measured."}}, "run_times": {"this_property": ["Our DFT code, r²SCAN single point (20 atoms, 49 k-points): 9 s on 4 vCPUs (AMD EPYC).", "Our DFT code, HSE06 single point (20 atoms, 144 k-points): 2.2 min on 16 vCPUs (AMD EPYC).", "Our DFT code, r²SCAN single point with band energies (20 atoms, 144 k-points, bands at 4 k-points): 19 s on 4 vCPUs (AMD EPYC).", "Our DFT code, r²SCAN DFPT Γ-point phonons, permittivity and Born charges with their ground state (20 atoms, 144 k-points, further k-points of its own for the field's response): 92 s on 16 vCPUs (AMD EPYC).", "pydefect, finite-size charge corrections, 18 runs: 2 to 13 s each on 4 vCPUs, summing to 81 s.", "Its runs, timed or not, include those on the perfect crystal, and the semilocal search for the defect's structures."]}}